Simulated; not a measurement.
{"property": "hyperfine couplings of a paramagnetic defect, as ESR and ENDOR would see them", "host": "β-Si₃N₄", "formula": "Si3N4", "defect": "N on a site of Si", "symbol": "N_Si", "charge": -2, "spin_S": "1/2", "method": "Every coupling is calculated by DFT, and not measured, in the plane-wave PAW program VASP 6.6.1 (a patched build), with the tensors as in Szász, Hornos, Marsman and Gali (Phys. Rev. B 88, 075202). Each is under its method's name: the screened hybrid HSE06; DD-PBE0, an unscreened hybrid with a share of 1/ε∞ = 0.248 of exact exchange (with ε∞ from r²SCAN in our DFT code); the meta-GGA r²SCAN; or the GGA PBEsol. With less exact exchange a trapped carrier tends to spread further. The cell has 168 sites, on r²SCAN's lattice from our DFT code, with the Γ point alone, a cutoff of 400 eV and the PAW files N and Si_GW. The starting structure and the spin came from an earlier search over sites, shapes and spins, in r²SCAN and HSE06 in our DFT code. HSE06 relaxed it at that spin, aiming at forces under 0.05 eV/Å. Each method was then made self-consistent at that one structure and spin, from HSE06's orbitals. The contact term includes VASP's perturbative term for the core's polarisation at N, which VASP finds with a GGA's potential in every method. It leaves out the frozen core's polarisation at Si. The calculation is scalar-relativistic, with no spin–orbit coupling, and so has no g shift and no orbital term. It has no vibrations either. Nuclear spins, moments and abundances are from EasySpin's table, after Stone (IAEA INDC(NDS)-0658 and 0650).", "lab_check": "For nuclei other than transition-metal guests' own, the method passed its check against 73 measured couplings of 45 centres: HSE06's median error in a coupling's size was 7%, with 65 within 30%. DD-PBE0's was 7%, r²SCAN's 10% and PBEsol's 19%. HSE06's median error in 16 measured quadrupole couplings' sizes was 8%, and 58 of 71 centres had the point group of their source's model. Signs weren't checked, and many of the measured values were read from abstracts or from others' tables. Another 8 measured centres have no finished calculation.", "known_error": "In tests in HSE06 on a few centres, the largest coupling of the atom with the most spin changed by up to 7% in a cell twice as large (5 centres, in SiC, AlN, Si₃N₄ and HfO₂), by up to 3% with a higher cutoff and finer grids (9 centres), and by under 1% when relaxed further (10). In the first two of those tests, weaker couplings changed by up to 11% and 6%. All of those were at the Γ point. For five more centres in smaller cells of InGaZnO₄, In₂O₃ and ZnO, three of them at a mean-value point, the higher cutoff and finer grids changed none by over 4%. In narrower gaps the spin reaches further, and the errors are larger: for Se⁺ in Si, in PBEsol, 512 sites on a mesh changed the nearest Si's coupling by about 20%, and a weaker one by over a factor of two. Each PAW file was tested on a few small radicals or free ions, against all-electron X2C in PySCF in the same functional, with the coupling's operator by our own code. Each isotope below has VASP's error in a for the worst test with s-like spin, and for the worst with pure p or d spin, whose a comes from polarisation alone, where there was such a test. Those errors are percentages of the all-electron HSE06 value, and a positive one lies on the side away from zero. With p or d spin, much of r²SCAN's and PBEsol's difference from HSE06 in a is this error in the core's treatment, so b and the atoms' spins compare the functionals more fairly. The field gradients weren't tested in that way. Quadrupole couplings of B, Zn, Ga, Ge and In may be somewhat off. Searching 47 defects again, with three times the random moves, found a state that was over 0.1 eV lower at 5 of their 154 stable charges (3%), all in oxides.", "definitions": "Couplings are for H = S·A·I, with the state's whole spin S, and include the sign of the isotope's magnetic moment. The isotropic part a is the contact term. The axial part b is half of the dipolar principal value of largest size, so an axial tensor has a + 2b along its axis and a − b across it. At g = 2, 28.0 MHz splits a line by 1 mT. Vzz is the electric field gradient's principal value of largest size, and η is |Vxx − Vyy|/|Vzz|. In the methods other than HSE06, b and Vzz are from the principal values whose axes lie nearest to HSE06's. An atom's spin is the net spin, in electrons, of all the space that is nearer to it than to any other atom, so a vacancy's is shared among its neighbours. The parts by angular momentum are those within its PAW sphere, which misses much of a diffuse orbital and can take in some of a neighbour's. Places are in Å from the defect's middle. They and the axes are in the Cartesian frame of the primitive cell below. A small v is a vacancy.", "structure_in_HSE06": {"in_words": "One N lies between the sites, with 2 N at 1.42 to 1.43 Å. A 4-fold site of Si is empty, 1.45 Å from the N. A host's atom between the sites, with an empty site beside it, has sometimes just swung aside, with its bonds whole.", "atoms_as_element_x_y_z_spin": ["N -0.65 0.24 0.20 0.66", "N 0.26 0.64 1.21 0.14", "N -0.78 -1.16 -0.05 0.06", "N 2.12 -1.35 -0.17 0.01", "N 0.81 0.85 -1.83 0.03"]}, "spin_on_all_atoms_by_element": {"HSE06": {"N": 0.93, "Si": 0.07}, "DD-PBE0": {"N": 0.93, "Si": 0.07}, "r²SCAN": {"N": 0.92, "Si": 0.07}, "PBEsol": {"N": 0.91, "Si": 0.09}}, "isotopes": {"¹⁴N": {"I": "1", "γ/2π_MHz/T": 3.078, "Q_barn": 0.02044, "natural_abundance_percent": 99.632, "tests_on_radicals": {"with s-like spin": {"all_electron_a_in_HSE06_MHz": 127, "VASP's_error_percent": {"HSE06": 2, "r²SCAN": 13, "PBEsol": 5}}, "with pure p spin": {"all_electron_a_in_HSE06_MHz": 26.2, "VASP's_error_percent": {"HSE06": 6, "r²SCAN": 67, "PBEsol": 22}}, "VASP's_error_in_b_in_HSE06_percent": 3}}, "²⁹Si": {"I": "1/2", "γ/2π_MHz/T": -8.465, "natural_abundance_percent": 4.6832, "tests_on_radicals": {"with s-like spin": {"all_electron_a_in_HSE06_MHz": -416, "VASP's_error_percent": {"HSE06": 1, "r²SCAN": -5, "PBEsol": 2}}, "with pure p spin": {"all_electron_a_in_HSE06_MHz": -145, "VASP's_error_percent": {"HSE06": 3, "r²SCAN": -15, "PBEsol": 8}}, "VASP's_error_in_b_in_HSE06_percent": -1}}}, "about_the_shells": "No symmetry was imposed on the runs. The approximate point group has those of the crystal's operations that keep the nearby atoms within 0.07 Å (0.2 Å in a flexible network, if its bonds match), and the main spins and their couplings within 15%, in HSE06 or on a mesh if one was run. Spins and tensors are averaged over it, since the supercell and its k-point often have less symmetry than the defect. Where they split like nuclei by more than that, the group found is too low. A shell is the nuclei of one element that lie about as far from the defect's middle and whose principal values match within about 5% of the largest, by symmetry or by chance. Its values are their mean, and its place, neighbours and axis are those of one of them. Only the defect's own atoms, those with the most spin and the most strongly coupled are given, and none that lies nearly as close to the defect's image in the next cell. The values are for one frozen structure, whose spin can be gathered on fewer atoms than ESR finds. A real centre that hops or tunnels between like distortions shows their average, and one on another of the host's sites may differ.", "approximate_point_group": "C1", "shells": [{"nucleus": "¹⁴N", "count": 1, "role": "the defect's own and the one with the most spin in HSE06", "place_Å": "-0.65 0.24 0.20", "neighbours": "2 N at 1.42 to 1.43 Å", "spin_on_each_atom": {"HSE06": 0.658, "DD-PBE0": 0.659, "r²SCAN": 0.642, "PBEsol": 0.575}, "spin_in_its_sphere_in_HSE06": {"s": 0.022, "p": 0.479}, "isotropic_a_MHz": {"HSE06": 39.6, "DD-PBE0": 39.2, "r²SCAN": 57.9, "PBEsol": 21.5}, "core's_part_of_a_in_HSE06_MHz": -38.9, "axial_b_MHz": {"HSE06": 39.6, "DD-PBE0": 39.6, "r²SCAN": 39.7, "PBEsol": 33.7}, "principal_values_in_HSE06_MHz": [119, 0.91, -0.77], "axis_of_b_in_HSE06": "0.74 0.05 -0.68", "quadrupole_coupling_eQVzz/h_MHz": {"HSE06": 4.8, "DD-PBE0": 4.81, "r²SCAN": 4.79, "PBEsol": 4.71}, "η_in_HSE06": 0.26}, {"nucleus": "²⁹Si", "count": 1, "place_Å": "-1.61 -1.81 1.32", "from_the_nearest_atom_with_the_most_spin_Å": 2.52, "neighbours": "4 N at 1.71 to 1.74 Å", "spin_on_each_atom": {"HSE06": 0.018, "DD-PBE0": 0.018, "r²SCAN": 0.019, "PBEsol": 0.021}, "spin_in_its_sphere_in_HSE06": {"s": 0.005, "p": 0.008, "d": 0.004}, "isotropic_a_MHz": {"HSE06": -49.9, "DD-PBE0": -50.0, "r²SCAN": -52.4, "PBEsol": -49.7}, "axial_b_MHz": {"HSE06": -3.42, "DD-PBE0": -3.43, "r²SCAN": -3.49, "PBEsol": -3.32}, "principal_values_in_HSE06_MHz": [-56.7, -46.9, -46.1], "axis_of_b_in_HSE06": "-0.19 -0.21 0.96"}, {"nucleus": "²⁹Si", "count": 1, "place_Å": "-1.50 -1.67 -1.60", "from_the_nearest_atom_with_the_most_spin_Å": 2.76, "neighbours": "4 N at 1.73 to 1.78 Å", "spin_on_each_atom": {"HSE06": 0.017, "DD-PBE0": 0.017, "r²SCAN": 0.018, "PBEsol": 0.022}, "spin_in_its_sphere_in_HSE06": {"s": 0.002, "p": 0.004, "d": 0.004}, "isotropic_a_MHz": {"HSE06": -14.2, "DD-PBE0": -14.2, "r²SCAN": -16.4, "PBEsol": -20.5}, "axial_b_MHz": {"HSE06": -1.96, "DD-PBE0": -1.96, "r²SCAN": -2.18, "PBEsol": -2.34}, "principal_values_in_HSE06_MHz": [-18.1, -12.7, -11.8], "axis_of_b_in_HSE06": "0.91 0.13 0.40"}, {"nucleus": "¹⁴N", "count": 1, "place_Å": "0.26 0.64 1.21", "from_the_nearest_atom_with_the_most_spin_Å": 1.42, "neighbours": "1 N at 1.42 Å and 2 Si at 1.75 to 1.78 Å", "spin_on_each_atom": {"HSE06": 0.139, "DD-PBE0": 0.139, "r²SCAN": 0.14, "PBEsol": 0.153}, "spin_in_its_sphere_in_HSE06": {"s": 0.002, "p": 0.077}, "isotropic_a_MHz": {"HSE06": 1.6, "DD-PBE0": 1.49, "r²SCAN": 6.37, "PBEsol": -0.96}, "core's_part_of_a_in_HSE06_MHz": -6.83, "axial_b_MHz": {"HSE06": 7.54, "DD-PBE0": 7.53, "r²SCAN": 7.52, "PBEsol": 7.67}, "principal_values_in_HSE06_MHz": [16.7, -6.43, -5.45], "axis_of_b_in_HSE06": "0.86 -0.10 -0.50", "quadrupole_coupling_eQVzz/h_MHz": {"HSE06": 4.14, "DD-PBE0": 4.15, "r²SCAN": 4.2, "PBEsol": 3.84}, "η_in_HSE06": 0.8}, {"nucleus": "²⁹Si", "count": 1, "place_Å": "0.60 -0.30 2.65", "from_the_nearest_atom_with_the_most_spin_Å": 2.8, "neighbours": "4 N at 1.72 to 1.77 Å", "spin_on_each_atom": {"HSE06": 0.015, "DD-PBE0": 0.015, "r²SCAN": 0.015, "PBEsol": 0.018}, "spin_in_its_sphere_in_HSE06": {"s": 0.001, "p": 0.004, "d": 0.005}, "isotropic_a_MHz": {"HSE06": -8.11, "DD-PBE0": -8.21, "r²SCAN": -8.58, "PBEsol": -9.37}, "axial_b_MHz": {"HSE06": -2.48, "DD-PBE0": -2.48, "r²SCAN": -2.62, "PBEsol": -2.61}, "principal_values_in_HSE06_MHz": [-13.1, -6.13, -5.13], "axis_of_b_in_HSE06": "0.71 -0.59 0.38"}, {"nucleus": "¹⁴N", "count": 1, "place_Å": "0.81 0.85 -1.83", "from_the_nearest_atom_with_the_most_spin_Å": 2.58, "neighbours": "2 Si at 1.61 to 1.62 Å", "spin_on_each_atom": {"HSE06": 0.026, "DD-PBE0": 0.026, "r²SCAN": 0.031, "PBEsol": 0.036}, "spin_in_its_sphere_in_HSE06": {"s": 0.002, "p": 0.017}, "isotropic_a_MHz": {"HSE06": 6.33, "DD-PBE0": 6.29, "r²SCAN": 7.53, "PBEsol": 6.27}, "core's_part_of_a_in_HSE06_MHz": -1.18, "axial_b_MHz": {"HSE06": 1.51, "DD-PBE0": 1.5, "r²SCAN": 1.77, "PBEsol": 1.85}, "principal_values_in_HSE06_MHz": [9.35, 4.84, 4.78], "axis_of_b_in_HSE06": "-0.60 -0.33 0.72", "quadrupole_coupling_eQVzz/h_MHz": {"HSE06": 0.98, "DD-PBE0": 1.0, "r²SCAN": 0.91, "PBEsol": 0.81}, "η_in_HSE06": 0.34}, {"nucleus": "¹⁴N", "count": 1, "place_Å": "-0.78 -1.16 -0.05", "from_the_nearest_atom_with_the_most_spin_Å": 1.43, "neighbours": "1 N at 1.43 Å and 2 Si at 1.73 to 1.78 Å", "spin_on_each_atom": {"HSE06": 0.065, "DD-PBE0": 0.065, "r²SCAN": 0.066, "PBEsol": 0.075}, "spin_in_its_sphere_in_HSE06": {"s": -0.001, "p": 0.028}, "isotropic_a_MHz": {"HSE06": -3.5, "DD-PBE0": -3.54, "r²SCAN": -0.22, "PBEsol": -3.7}, "core's_part_of_a_in_HSE06_MHz": -2.71, "axial_b_MHz": {"HSE06": 3.75, "DD-PBE0": 3.74, "r²SCAN": 3.74, "PBEsol": 3.8}, "principal_values_in_HSE06_MHz": [-7.53, -6.98, 3.99], "axis_of_b_in_HSE06": "0.80 -0.34 -0.49", "quadrupole_coupling_eQVzz/h_MHz": {"HSE06": 4.17, "DD-PBE0": 4.18, "r²SCAN": 4.2, "PBEsol": 3.86}, "η_in_HSE06": 0.89}, {"nucleus": "²⁹Si", "count": 1, "place_Å": "0.39 2.41 1.20", "from_the_nearest_atom_with_the_most_spin_Å": 2.6, "neighbours": "4 N at 1.72 to 1.78 Å", "spin_on_each_atom": {"HSE06": 0.009, "DD-PBE0": 0.009, "r²SCAN": 0.009, "PBEsol": 0.012}, "spin_in_its_sphere_in_HSE06": {"p": 0.001, "d": 0.003}, "isotropic_a_MHz": {"HSE06": 4.28, "DD-PBE0": 4.24, "r²SCAN": 4.72, "PBEsol": 2.3}, "axial_b_MHz": {"HSE06": -0.77, "DD-PBE0": -0.77, "r²SCAN": -0.84, "PBEsol": -0.93}, "principal_values_in_HSE06_MHz": [5.65, 4.43, 2.75], "axis_of_b_in_HSE06": "-0.47 0.73 0.50"}], "agreement_between_methods": {"about": "Each is against HSE06. The overlap is 1 − Σ|s − s′|/Σ(|s| + |s′|) over all atoms, and is 1 where their spins are the same. The counts and the mean are over the shells above that have a principal value of 5 MHz or more in HSE06, and the mean is of the changes' sizes, in the principal value whose axis lies nearest to that of HSE06's largest. DD-PBE0 has nearly HSE06's share of exact exchange in this host, so their agreement is little test.", "DD-PBE0": {"overlap_of_the_atoms'_spins": 1.0, "shells_with_the_same_sign_of_a": "8 of 8", "same_strongest_shell": true, "mean_change_in_the_largest_principal_value_percent": 0}, "r²SCAN": {"overlap_of_the_atoms'_spins": 0.98, "shells_with_the_same_sign_of_a": "8 of 8", "same_strongest_shell": true, "mean_change_in_the_largest_principal_value_percent": 17}, "PBEsol": {"overlap_of_the_atoms'_spins": 0.92, "shells_with_the_same_sign_of_a": "7 of 8", "same_strongest_shell": true, "mean_change_in_the_largest_principal_value_percent": 17}}, "host_crystal": {"space_group": "P6_3/m", "primitive_cell_Å": ["0.0000 0.0000 -2.9061", "3.8027 -6.5865 0.0000", "-7.6055 0.0000 0.0000"], "supercell_matrix": [[0, 2, 1], [0, 1, -1], [-4, -1, 0]], "nearest_image_Å": 13.2}, "run_times": ["a rough start in PBEsol or PBEsol+U, an HSE06 relaxation, and the couplings in HSE06 and then in the three other methods, in VASP (168 atoms): 4,099 s on 16 vCPUs (AMD EPYC)."]}